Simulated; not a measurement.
{"formula": "CdIn2Te4", "space_group": "I-4", "property": "Seebeck coefficient against doping and temperature", "of": {"carriers": "holes"}, "method": {"name": "Boltzmann equation at a constant relaxation time, on HSE06's bands with spin–orbit coupling, as our own script fitted them to its levels and r²SCAN's", "program": "The DFT code and BoltzTraP2 26.3.1", "known_error": "In our only tests with gaps over 1 eV in r²SCAN, on three oxides and TiCoSb, whose gaps reach 2.2 eV, it fell short of all 14 measured coefficients, typically by a third."}, "notes": ["BoltzTraP2 interpolated the bands from 171 k-points that symmetry leaves distinct, and misses further points near the edges by about 1 meV.", "Each mass is that of one parabolic band with as many holes and the same conductivity or Seebeck coefficient.", "The values without an axis are for grains of all orientations side by side.", "While one sign of carrier conducts, the coefficient depends on how the relaxation time changes with energy, and not on its length. The second set of values has scattering in proportion to the density of states, which in doped crystals missed measurements by more, nearly always falling short, and sometimes had the wrong sign.", "Doping only moves the Fermi level in the static crystal's bands, which is crude at 10²¹ per cm³. Phonon drag and polarons are left out, and whether the crystal can be so doped or so heated isn't calculated.", "The remaining notes are on the crystal's structure and ground state.", "The gap in r²SCAN+rVV10 is typically 20 to 30% too narrow, by our tests.", "With spin–orbit coupling a gap in r²SCAN+rVV10 is usually too narrow, so it needn't be nearer the real one than the gap without."], "values": {"net_doping_per_cm3": [1e+18, 1e+19, 1e+20, 1e+21], "seebeck_coefficient_microvolt_per_K": {"300 K": [390, 220, 112, 34], "600 K": [547, 355, 188, 66], "900 K": [624, 427, 242, 93]}, "seebeck_coefficient_with_scattering_by_density_of_states_microvolt_per_K": {"300 K": [272, 102, 50, 12], "600 K": [416, 228, 99, 25], "900 K": [504, 311, 148, 39]}, "seebeck_coefficient_by_axis_microvolt_per_K": {"a": {"300 K": [378, 209, 110, 33], "600 K": [540, 349, 186, 64], "900 K": [620, 424, 240, 90]}, "c": {"300 K": [424, 247, 116, 34], "600 K": [563, 368, 192, 68], "900 K": [632, 434, 246, 98]}}, "conductivity_over_relaxation_time_1e18_per_ohm_m_s": {"300 K": [0.062, 0.55, 4.4, 37], "600 K": [0.047, 0.47, 4.3, 37], "900 K": [0.043, 0.42, 4.1, 35]}, "conductivity_over_relaxation_time_by_axis_1e18_per_ohm_m_s": {"a": {"300 K": [0.069, 0.6, 4.4, 37], "600 K": [0.049, 0.48, 4.3, 36], "900 K": [0.043, 0.43, 4.1, 34]}, "c": {"300 K": [0.047, 0.46, 4.4, 37], "600 K": [0.044, 0.44, 4.3, 37], "900 K": [0.042, 0.42, 4.1, 36]}}, "undoped_seebeck_coefficient_microvolt_per_K": {"900 K": -429}, "undoped_seebeck_coefficient_with_scattering_by_density_of_states_microvolt_per_K": {"900 K": -757}, "undoped_seebeck_coefficient_by_axis_microvolt_per_K": {"a": {"900 K": -475}, "c": {"900 K": -301}}, "undoped_conductivity_over_relaxation_time_1e18_per_ohm_m_s": {"900 K": 0.00062}, "undoped_conductivity_over_relaxation_time_by_axis_1e18_per_ohm_m_s": {"a": {"900 K": 0.00069}, "c": {"900 K": 0.00049}}, "undoped_carriers_of_each_sign_per_cm3": {"900 K": 3500000000000000.0}, "fermi_level_below_the_valence_band_top_eV": {"300 K": [-0.04, 0.02, 0.13, 0.38], "600 K": [-0.17, -0.05, 0.09, 0.37], "900 K": [-0.33, -0.15, 0.05, 0.35]}, "conductivity_mass_in_electron_masses": {"300 K": [0.46, 0.51, 0.64, 0.75], "600 K": [0.59, 0.61, 0.65, 0.77], "900 K": [0.66, 0.66, 0.69, 0.81]}, "seebeck_mass_in_electron_masses": {"300 K": [0.45, 0.53, 0.89, 1.1], "600 K": [0.76, 0.79, 0.93, 1.1], "900 K": [0.91, 0.92, 0.98, 1.1]}, "highest_power_factor_over_relaxation_time_1e10_W_per_m_K2_s": {"300 K": 5.8, "600 K": 18, "900 K": 33}, "doping_at_that_power_factor_per_cm3": {"300 K": 2e+20, "600 K": 3e+20, "900 K": 5e+20}, "seebeck_coefficient_at_that_power_factor_microvolt_per_K": {"300 K": 87, "600 K": 116, "900 K": 134}, "with_a_coefficient_of_at_least_100_microvolt_per_K": {"highest_power_factor_over_relaxation_time_1e10_W_per_m_K2_s": {"300 K": 5.7}, "doping_at_that_power_factor_per_cm3": {"300 K": 1e+20}, "seebeck_coefficient_at_that_power_factor_microvolt_per_K": {"300 K": 100}}, "gap_of_these_bands_eV": 1.39}, "structure": {"cell": {"a": 6.292, "c": 12.475}, "sites": [["Cd", "2a", 0, 0, 0], ["In", "2b", 0, 0, 0.5], ["In", "2c", 0, 0.5, 0.25], ["Te", "8g", 0.2236, 0.2721, 0.6376]], "relaxed_in": "r²SCAN+rVV10", "starting_structure": "a measured one from the Crystallography Open Database"}, "ground_state": {"method": "r²SCAN+rVV10", "program": "dft", "energy_above_hull_meV_per_atom": 0, "magnetic_order": "none"}, "notes_on_the_results": {"notes": ["The bands are r²SCAN's, corrected by a fit to HSE06's own levels at 37 k-points. Near the edges the fit misses a point that is left out of it by about 2 meV, on average.", "The bands have a gap of 1.39 eV, against a gap of 1.10 eV in r²SCAN with spin–orbit coupling.", "Within 0.3 eV of their top, the valence bands have maxima at Γ (one valley) and at Γ (one valley, 0.11 eV lower).", "The undoped values hang on the gap, and the coefficient above all on the assumption that electrons and holes have the same relaxation time. At 900 K they hold only for a perfect crystal, since a real one's defects can outnumber so few carriers. At 300 and 600 K the gap is too wide for the sums to give them.", "The highest power factor is sought among the dopings of 10¹⁷ to 10²¹ per cm³ that give the coefficient the carriers' own sign, and leave the Fermi level within 0.5 eV of the gap. At 300 K its coefficient is under 100 μV/K in size, so the carriers' own conduction of heat would leave a poor thermoelectric."]}, "run_times": {"this_property": ["r²SCAN single point, 2 runs (7 atoms): 8 s (36 k-points) and 15 s (144 k-points) on 4 vCPUs (Intel Xeon).", "r²SCAN single point with band energies, 2 runs (7 atoms, 36 k-points): 8 s (bands at 3 k-points) and 20 s (bands at 49 k-points) on 4 vCPUs (Intel Xeon).", "r²SCAN+SOC single point with band energies, 4 runs (7 atoms, 36 k-points): from 11 s (bands at 26 k-points) to 61 s (bands at 81 k-points) on 16 vCPUs, summing to 1.9 min.", "r²SCAN+SOC single point with band energies (7 atoms, 36 k-points, bands at 5 k-points): 36 s on 4 vCPUs (Intel Xeon).", "Gaussian-process model of a hybrid's correction to the bands, 3 runs: 1 to 3 s each on 4 vCPUs (AMD EPYC), summing to 6 s.", "HSE06+SOC single point with band energies, 2 runs (7 atoms, 16 k-points, light settings): 80 s (bands at 14 k-points) and 92 s (bands at 18 k-points) on 16 vCPUs (AMD EPYC).", "BoltzTraP2, band interpolation and Boltzmann transport (7 atoms, 12 bands, 171 irreducible k-points): 15 s on 4 vCPUs (AMD EPYC).", "BoltzTraP2, band interpolation and search for valleys (7 atoms, 12 bands, 171 irreducible k-points): 10 s on 4 vCPUs (AMD EPYC).", "Together these used 84 vCPU-minutes."]}}